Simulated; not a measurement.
{"formula": "BiGaAl2O6", "space_group": "C2/c", "property": "electronic permittivity and Born charges", "method": {"name": "HSE06 perturbation theory, with the ions held, on the structure from r²SCAN", "program": "dft", "known_error": "In our tests of HSE06 on 19 crystals without moments, the electronic permittivity was typically 2% from the measured one, and at worst 35% too low."}, "notes": ["The indices and the reflectance, at normal incidence, hold well below the gap and above the vibrations, and the polarisability is by Clausius and Mossotti's relation. A single permittivity is a mean over directions, and the single index and the reflectance follow from the mean electronic permittivity. The principal indices are listed lowest first, and the birefringence is their spread.", "Tensors have x along a and y in the plane of a and b, and a Born tensor is that of the atom at its site's listed position, with a row for each direction of the field. An element's sites are numbered in the structure's order.", "The values leave out spin–orbit coupling.", "The remaining notes are on the crystal's structure and ground state.", "With spin–orbit coupling a gap in r²SCAN is usually too narrow, so it needn't be nearer the real one than the gap without."], "caution": "Some of these results are doubtful; see the notes after them.", "structure": {"cell": {"a": 8.661, "b": 10.683, "c": 6.055, "beta": 116.12}, "sites": [["Bi", "4e", 0, 0.1044, 0.25], ["Ga", "4e", 0, 0.7965, 0.25], ["Al", "8f", 0.1288, 0.4261, 0.1688], ["O", "8f", 0.1003, 0.2671, 0.059], ["O", "8f", 0.1199, 0.4514, 0.4595], ["O", "8f", 0.1317, 0.0782, 0.6875]], "relaxed_in": "r²SCAN", "starting_structure": "a calculated one from the Alexandria database"}, "values": {"electronic_permittivity": 3.66, "refractive_index": 1.91, "principal_refractive_indices": [1.834, 1.907, 1.993], "birefringence": 0.159, "reflectance_below_the_gap": 0.098, "electronic_polarisability_Å3_per_formula_unit": 14.1, "electronic_permittivity_tensor": [[3.44, 0, -0.2], [0, 3.64, 0], [-0.2, 0, 3.9]], "born_charges_e": [{"site": "Bi", "mean": 4.48, "tensor": [[3.58, 0, -1.03], [0, 4.59, 0], [-1.03, 0, 5.28]]}, {"site": "Ga", "mean": 2.68, "tensor": [[2.23, 0, -0.42], [0, 2.6, 0], [-0.44, 0, 3.19]]}, {"site": "Al", "mean": 2.96, "tensor": [[3.27, 0.16, 0.35], [0.04, 2.89, 0.27], [0.38, 0.04, 2.71]]}, {"site": "O1", "mean": -2.14, "tensor": [[-1.61, -0.58, 0.39], [-0.67, -2.69, -0.19], [0.31, -0.05, -2.11]]}, {"site": "O2", "mean": -2.07, "tensor": [[-2.38, 0.28, -0.15], [-0.02, -1.65, -0.36], [-0.17, -0.39, -2.19]]}, {"site": "O3", "mean": -2.33, "tensor": [[-2.19, -0.35, 0.14], [-0.36, -2.15, 0.14], [0.22, 0.39, -2.65]]}]}, "ground_state": {"method": "r²SCAN", "program": "dft", "energy_above_hull_meV_per_atom": 112, "magnetic_order": "none"}, "notes_on_the_results": {"notes": ["The structure's stability wasn't tested in HSE06. In r²SCAN a vibration at Γ is imaginary, at 40i cm⁻¹.", "The remaining notes are on the crystal's structure and ground state.", "Without spin–orbit coupling, a wide gap in r²SCAN of an oxide of Bi is typically within about 10% of the measured edge of absorption."]}, "run_times": {"this_property": ["HSE06 single point (20 atoms, 12 k-points): 30 s on 16 vCPUs (Intel Xeon).", "HSE06 DFPT permittivity and Born charges with their ground state (20 atoms, 12 k-points, further k-points of its own for the field's response): 2.3 min on 16 vCPUs (Intel Xeon).", "Together these used 45 vCPU-minutes."]}}